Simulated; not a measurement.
{"material": "WIr", "space_group": "Pmma (51)", "method": "Plane-wave PAW DFT in our DFT code, on a perfect, fully ordered crystal, which may really be disordered, or stable only at another pressure or temperature. The main method, r²SCAN, relaxed it at 0 K within its space group, and searched its primitive cell for a lower electronic or magnetic state. Its Fermi surface is in r²SCAN, PBEsol, LAK (the meta-GGA of Lebeda, Aschebrock and Kümmel), HSE06 and r²SCAN with spin–orbit coupling, all from that structure and any moments, with no further search. Spin–orbit coupling is left out unless it's named. The interpolated bands were cut into sheets at a row of energies, for a thermal mean at 295 K, and Chambers's formula was summed over the electrons' semiclassical orbits on them, without magnetic breakdown. Except in any section on phonons, the scattering isn't calculated. Every state is assumed to have either the same mean free path λ or the same relaxation time, whose size then cancels from the weak-field Hall coefficient. In r²SCAN with spin–orbit coupling the sheets are the program's coarser ones, since the run with the usual ones failed. The Hall tensors for assumed scattering in r²SCAN with spin–orbit coupling, at 295 K, and any bands' parts of them, come instead from further runs, in which our own code summed the weak-field limit of Chambers's formula over the sheets' triangles, with no orbits. Those sheets were cut at the usual accuracy, though in r²SCAN with spin–orbit coupling without the program's optional refinement.", "definitions": "The Hall tensor R is that of E = (R B) × J, and is negative for electrons. Its mean is a third of its trace. The Hall density is 1/|eR|, from that mean, and counts the carriers only for a single round pocket. ρλ is the resistivity times an equal path, and its mean is that of the mean conductivity. The Hall mobility is the size of the mean R over the mean resistivity, so in an anisotropic metal it mixes directions. It's left out where the anisotropy is extreme, or puts it above the mobility for every choice of axes. The ballistic conductance is per area of the named plane. x lies along a, y in the plane of a and b, and z at right angles to both.", "tests": "Our tests, as shares of a Hall tensor's largest component (or of 0.5e-10 m³/C, if that is more), for assumed scattering: in the main method, finer meshes and sheets moved about 4,000 metals' tensors at 0 K by a median 0.3%, about one in 100 by over 10%, and the worst by 56%. Our own sum over the triangles stands in for the orbits where the usual sheets failed, where ρλ differs over tenfold between directions, or where the tensors at 0 and 295 K lie very far apart. In PBEsol, VASP with BoltzTraP2 repeated 131 cells of up to 8 atoms within a median 2.5% for equal paths and 5% for equal times, though a tenth were over about 20% off, and the worst 73%. The finer settings moved the mean transverse magnetoresistance at 100 T nm by a median 0.3% of itself and up to 20%, where it's over 0.001%. HSE06's k-mesh is twice as coarse as the others', and neither it nor the phonons' meshes were tested.", "lab_check": "Our Hall coefficients missed their lab check, which was fixed beforehand for equal paths. In 15 nonmagnetic compounds at room temperature, two of them silicides and none an aluminide, the main method's differed from the measured ones by a median 59%, with one sign wrong, and 5 of 14 elements' signs were wrong too. For equal times the compounds' differed by 57%, with no sign wrong. With the phonons' own scattering they differed by 39%, with no sign wrong, in the 14 that gave a value. Most of the measurements are of films or were read off figures, and three doubtful ones were left out. Other studies of three of our worst misses, which we looked for only afterwards, differ from those used by up to tenfold and lie nearer to ours, so these figures may overstate our errors up to twofold.", "doubts": ["Some of these results are doubtful; see the notes after them."], "with_the_phonons'_scattering": {"method": "The linearised Boltzmann equation was solved at 295 K, at each functional's own 0 K lattice and without spin–orbit coupling, with harmonic phonons and their couplings from density-functional perturbation theory. It leaves out thermal expansion, anharmonicity, defects and all other scattering. The mean free path is ρλ over the resistivity, averaged over three axes.", "by_method": {"r²SCAN": {"Hall_coefficient_1e-10_m3_C": {"field along a": 3.01, "field along b": 3.63, "field along c": 2.21, "mean": 2.95}, "resistivity_uohm_cm": {"along a": 11.7, "along b": 11.6, "along c": 11.6, "mean": 11.7}, "mean_free_path_nm": 6.6, "Hall_mobility_cm2_V_s": 25.0, "cell_lengths_A": [4.457, 2.767, 4.827]}, "PBEsol": {"Hall_coefficient_1e-10_m3_C": {"field along a": 2.75, "field along b": 3.5, "field along c": 2.06, "mean": 2.77}, "resistivity_uohm_cm": {"along a": 9.94, "along b": 9.89, "along c": 10.4, "mean": 10.1}, "mean_free_path_nm": 7.47, "Hall_mobility_cm2_V_s": 27.0, "cell_lengths_A": [4.441, 2.757, 4.807]}, "RPBE": {"Hall_coefficient_1e-10_m3_C": {"field along a": 3.0, "field along b": 3.75, "field along c": 2.22, "mean": 2.99}, "resistivity_uohm_cm": {"along a": 11.9, "along b": 11.7, "along c": 12.2, "mean": 11.9}, "mean_free_path_nm": 6.57, "Hall_mobility_cm2_V_s": 25.0, "cell_lengths_A": [4.5, 2.795, 4.875]}}, "the_resistivity's_lab_check": "This method missed its lab check. At room temperature the main method differed from the measured phonon-limited resistivities of 10 compounds by a factor of 1.6 on average (7 too low). Studies of one compound can differ by 70%. It differed from 16 less certain values, most of which include defects' resistance, by a factor of 1.9 on average (15 too low)."}, "Hall_coefficient_at_295_K_for_assumed_scattering_1e-10_m3_C": {"r²SCAN": {"equal_mean_free_paths": {"field along a": 1.83, "field along b": 1.82, "field along c": 0.63, "mean": 1.43}, "equal_relaxation_times": {"field along a": 2.18, "field along b": 2.73, "field along c": 1.22, "mean": 2.04}}, "PBEsol": {"equal_mean_free_paths": {"field along a": 1.79, "field along b": 1.88, "field along c": 0.656, "mean": 1.44}, "equal_relaxation_times": {"field along a": 2.15, "field along b": 2.79, "field along c": 1.25, "mean": 2.06}}, "LAK": {"equal_mean_free_paths": {"field along a": 1.83, "field along b": 1.76, "field along c": 0.555, "mean": 1.38}, "equal_relaxation_times": {"field along a": 2.19, "field along b": 2.63, "field along c": 1.07, "mean": 1.96}}, "HSE06": {"equal_mean_free_paths": {"field along a": 1.94, "field along b": 1.77, "field along c": 0.709, "mean": 1.47}, "equal_relaxation_times": {"field along a": 2.13, "field along b": 2.64, "field along c": 1.17, "mean": 1.98}}, "r²SCAN with spin–orbit coupling": {"equal_mean_free_paths": {"field along a": 1.69, "field along b": 1.83, "field along c": 0.574, "mean": 1.36}, "equal_relaxation_times": {"field along a": 2.12, "field along b": 3.07, "field along c": 1.16, "mean": 2.12}}}, "its_mean_for_equal_paths": {"sign": "All 5 methods with a value have it positive, though they share that assumption.", "range_across_methods_1e-10_m3_C": 0.11, "as_percent_of_their_mean_size": 7.8}, "from_that_mean": {"r²SCAN": {"sign": "as of holes", "Hall_density_1e22_per_cm3": 4.37, "Hall_density_per_atom": 0.65, "Hall_mobility_for_each_nm_of_path_cm2_V_s": 1.89}, "PBEsol": {"sign": "as of holes", "Hall_density_1e22_per_cm3": 4.33, "Hall_density_per_atom": 0.644, "Hall_mobility_for_each_nm_of_path_cm2_V_s": 1.92}, "LAK": {"sign": "as of holes", "Hall_density_1e22_per_cm3": 4.52, "Hall_density_per_atom": 0.672, "Hall_mobility_for_each_nm_of_path_cm2_V_s": 1.76}, "HSE06": {"sign": "as of holes", "Hall_density_1e22_per_cm3": 4.24, "Hall_density_per_atom": 0.631, "Hall_mobility_for_each_nm_of_path_cm2_V_s": 1.89}, "r²SCAN with spin–orbit coupling": {"sign": "as of holes", "Hall_density_1e22_per_cm3": 4.57, "Hall_density_per_atom": 0.681, "Hall_mobility_for_each_nm_of_path_cm2_V_s": 1.61}}, "by_band_in_r²SCAN_for_equal_paths": {"about": "The bands near the Fermi level, upwards in energy, but for those with next to no part. Two that a screw axis sticks together on a face of the zone count as one.", "bands": [{"percent_of_the_conductivity": 3.1, "part_of_the_mean_Hall_coefficient_1e-10_m3_C": 0.258}, {"percent_of_the_conductivity": 18.8, "part_of_the_mean_Hall_coefficient_1e-10_m3_C": 0.706}, {"percent_of_the_conductivity": 64.6, "part_of_the_mean_Hall_coefficient_1e-10_m3_C": 0.732}, {"percent_of_the_conductivity": 13.6, "part_of_the_mean_Hall_coefficient_1e-10_m3_C": -0.267}]}, "magnetoresistance": {"about": "The rise of the resistivity in a field, in % and to no finer than 0.001, for equal paths. It depends only on the field times the path. A mean is over fields and currents along x, y and z. These values have no lab check.", "transverse_mean": {"r²SCAN": {"100 T nm": 0.87, "1000 T nm": 22.0}, "PBEsol": {"100 T nm": 0.87, "1000 T nm": 22.0}, "LAK": {"100 T nm": 0.84, "1000 T nm": 22.0}, "HSE06": {"100 T nm": 0.81, "1000 T nm": 21.0}, "r²SCAN with spin–orbit coupling": {"100 T nm": 0.92, "1000 T nm": 25.0}}, "longitudinal_mean": {"r²SCAN": {"100 T nm": 0.26, "1000 T nm": 5.5}, "PBEsol": {"100 T nm": 0.27, "1000 T nm": 5.5}, "LAK": {"100 T nm": 0.26, "1000 T nm": 5.5}, "HSE06": {"100 T nm": 0.22, "1000 T nm": 4.8}, "r²SCAN with spin–orbit coupling": {"100 T nm": 0.15, "1000 T nm": 4.0}}, "in_r²SCAN_at_100_T_nm": {"field along x": {"current along x": 0.33, "current along y": 0.23, "current along z": 0.59}, "field along y": {"current along x": 1.6, "current along y": 0.17, "current along z": 0.6}, "field along z": {"current along x": 1.6, "current along y": 0.57, "current along z": 0.29}}}, "Fermi_surface": {"r²SCAN": {"rho_lambda_1e-16_ohm_m2": {"along a": 6.91, "along b": 6.89, "along c": 9.31, "mean": 7.55}, "mean_speed_1e5_m_s": 6.88, "ballistic_conductance_1e15_S_m2": {"(001)": 0.793, "(100)": 1.01, "(010)": 1.0, "(110)": 1.06, "(101)": 0.957, "(011)": 0.992, "(111)": 1.03}}, "PBEsol": {"rho_lambda_1e-16_ohm_m2": {"along a": 6.86, "along b": 6.87, "along c": 9.27, "mean": 7.51}, "mean_speed_1e5_m_s": 6.66, "ballistic_conductance_1e15_S_m2": {"(001)": 0.797, "(100)": 1.02, "(010)": 1.01, "(110)": 1.06, "(101)": 0.964, "(011)": 0.996, "(111)": 1.04}}, "LAK": {"rho_lambda_1e-16_ohm_m2": {"along a": 7.14, "along b": 7.23, "along c": 9.71, "mean": 7.87}, "mean_speed_1e5_m_s": 6.8, "ballistic_conductance_1e15_S_m2": {"(001)": 0.76, "(100)": 0.974, "(010)": 0.956, "(110)": 1.01, "(101)": 0.919, "(011)": 0.95, "(111)": 0.989}}, "HSE06": {"rho_lambda_1e-16_ohm_m2": {"along a": 7.13, "along b": 6.95, "along c": 9.85, "mean": 7.78}, "mean_speed_1e5_m_s": 7.85, "ballistic_conductance_1e15_S_m2": {"(001)": 0.753, "(100)": 0.976, "(010)": 0.985, "(110)": 1.03, "(101)": 0.918, "(011)": 0.97, "(111)": 1.01}}, "r²SCAN with spin–orbit coupling": {"rho_lambda_1e-16_ohm_m2": {"along a": 8.8, "along b": 7.2, "along c": 9.86, "mean": 8.47}, "mean_speed_1e5_m_s": 6.19, "ballistic_conductance_1e15_S_m2": {"(001)": 0.741, "(100)": 0.825, "(010)": 0.933, "(110)": 0.954, "(101)": 0.828, "(011)": 0.924, "(111)": 0.939}}}, "at_0_K": {"Hall_coefficient_1e-10_m3_C": {"r²SCAN": {"equal_mean_free_paths": {"field along a": 1.81, "field along b": 1.77, "field along c": 0.605, "mean": 1.4}, "equal_relaxation_times": {"field along a": 2.19, "field along b": 2.72, "field along c": 1.23, "mean": 2.05}}}, "largest_change_of_a_component_with_finer_meshes_and_sheets_in_r²SCAN": {"equal_mean_free_paths": {"1e-10_m3_C": 0.003, "percent_of_the_largest_component": 0.1}, "equal_relaxation_times": {"1e-10_m3_C": 0.004, "percent_of_the_largest_component": 0.1}}}, "copper_calculated_likewise": {"Hall_coefficient_at_295_K_1e-10_m3_C": {"with_the_phonons'_scattering": {"r²SCAN": -0.399, "PBEsol": -0.389, "RPBE": -0.477}, "equal_mean_free_paths": {"r²SCAN": -0.357, "PBEsol": -0.358, "LAK": -0.35, "HSE06": -0.375}, "equal_relaxation_times": {"r²SCAN": -0.452, "PBEsol": -0.453, "LAK": -0.444, "HSE06": -0.472}}, "transverse_magnetoresistance_at_100_T_nm_percent": {"r²SCAN": 0.027, "PBEsol": 0.027, "LAK": 0.027, "HSE06": 0.028}}, "structure_in_r²SCAN": {"conventional_cell": {"lengths_A": [4.457, 2.7667, 4.8272], "angles_deg": [90.0, 90.0, 90.0]}, "primitive_vectors_A": [[4.457, 0.0, 0.0], [0.0, 2.7667, 0.0], [0.0, 0.0, 4.8272]], "fractional_sites": [["W", 0.25, 0.0, 0.1725], ["W", 0.75, 0.0, 0.8275], ["Ir", 0.25, 0.5, 0.6768], ["Ir", 0.75, 0.5, 0.3232]]}, "notes_on_the_results": {"doubts": ["In HSE06 the program warned of a possible lower state, with a gap or unpaired spins, though true metals can get that warning too. None was searched for."]}, "run_times": ["r²SCAN relaxation of the crystal, with a search for lower electronic states, in our DFT code (4 atoms): 258 s on 32 vCPUs (Intel Xeon).", "r²SCAN Fermi sheets at 295 K, with their orbits in a magnetic field, in our DFT code (4 atoms): 202 s on 16 vCPUs (Intel Xeon).", "r²SCAN Fermi sheets at 0 K, with their orbits in a magnetic field, in our DFT code, 2 runs (4 atoms): 50 to 102 s each on 16 vCPUs (Intel Xeon).", "PBEsol Fermi sheets at 295 K, with their orbits in a magnetic field, in our DFT code (4 atoms): 78 s on 16 vCPUs (AMD EPYC).", "LAK Fermi sheets at 295 K, with their orbits in a magnetic field, in our DFT code (4 atoms): 128 s on 16 vCPUs (Intel Xeon).", "HSE06 Fermi sheets at 295 K, with their orbits in a magnetic field, in our DFT code (4 atoms): 125 s on 16 vCPUs (AMD EPYC 9755).", "r²SCAN with spin–orbit coupling Fermi sheets at 295 K, with their orbits in a magnetic field, in our DFT code, in which at least one calculation stopped for want of memory: 277 s on 16 vCPUs (Intel Xeon).", "r²SCAN with spin–orbit coupling Fermi sheets at 295 K, with their orbits in a magnetic field, in our DFT code (4 atoms): 80 s on 16 vCPUs (AMD EPYC).", "r²SCAN phonons and their Hall coefficient, in our DFT code (4 atoms): 840 s on 32 vCPUs (Intel Xeon).", "PBEsol relaxation of the crystal, with a search for lower electronic states, in our DFT code (4 atoms): 37 s on 32 vCPUs (AMD EPYC).", "PBEsol phonons and their Hall coefficient, in our DFT code (4 atoms): 643 s on 32 vCPUs (AMD EPYC 9755).", "RPBE relaxation of the crystal, with a search for lower electronic states, in our DFT code (4 atoms): 136 s on 32 vCPUs (Intel Xeon).", "RPBE phonons and their Hall coefficient, in our DFT code (4 atoms): 780 s on 32 vCPUs (AMD EPYC 9755).", "r²SCAN with spin–orbit coupling Fermi sheets at 295 K, for the sum over their triangles, in our DFT code (4 atoms): 67 s on 16 vCPUs (AMD EPYC)."]}